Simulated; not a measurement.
{"formula": "GdNbO4", "space_group": "C2/c", "property": "effective masses", "method": {"name": "r²SCAN without spin–orbit coupling or phonons, as the bare bands' conductivity masses, averaged over each edge's carriers at 300 K", "program": "The DFT code and BoltzTraP2 26.3.1", "known_error": "We have no test on magnets, whose masses depend strongly on the functional."}, "notes": ["A carrier's mass is the harmonic mean over directions.", "The distance to the next band is the least at one k-point, among the states within 0.1 eV of the edge.", "Spin–orbit coupling on its heavy atoms can change the masses markedly.", "The moments are held in their order, which a real crystal may have lost at 300 K. Another order, even of nearly the same energy, can halve or double a heavy mass.", "Coordinates of k are in the reciprocal axes of the conventional cell.", "The remaining notes are on the crystal's structure and ground state.", "In a wide-gap oxide of Ti, V, Nb, Ta, Mo or W, the gap in r²SCAN is typically 0 to 15% below the measured edge of absorption, by our tests.", "r²SCAN can choose the wrong magnetic order, or give one to a crystal that really has none."], "caution": "Some of these results are doubtful; see the notes after them.", "values": {"electron_mass_mₑ": 2.1, "electron_masses_by_direction_mₑ": {"at 12° from c": 1.4, "at 12° from the normal to the bc plane": 2.2, "along b": 3.9}, "electron_density_of_states_mass_mₑ": 3.6, "effective_density_of_conduction_states_at_300_K_per_cm3": 1.7e+20, "conduction_bottom_at": "near k = (0.1, 0, 0.39)", "distance_to_the_next_conduction_band_of_its_spin_eV": 0.02, "hole_mass_mₑ": 2.2, "hole_masses_by_direction_mₑ": {"at 15° from the normal to the ab plane": 1.3, "at 15° from a": 2.2, "along b": 6.9}, "hole_density_of_states_mass_mₑ": 2.7, "effective_density_of_valence_states_at_300_K_per_cm3": 1.1e+20, "valence_top_at": "Γ", "distance_to_the_next_valence_band_of_its_spin_eV": 0.11}, "structure": {"cell": {"a": 7.151, "b": 11.12, "c": 5.127, "beta": 131.62}, "sites": [["Gd", "4e", 0, 0.1286, 0.25], ["Nb", "4e", 0, 0.6072, 0.25], ["O", "8f", 0.1571, 0.2909, 0.6611], ["O", "8f", 0.2444, 0.4674, 0.1968]], "relaxed_in": "r²SCAN", "starting_structure": "a calculated one from the Materials Project"}, "ground_state": {"method": "r²SCAN", "program": "dft", "energy_above_hull_meV_per_atom": 0, "magnetic_order": "antiferromagnetic"}, "notes_on_the_results": {"notes": ["HSE06 puts the conduction bottom at zone-boundary point k = (0, 1, 0), so the electrons' masses may differ from these.", "The conduction bottom may be gadolinium's empty 4f level, as it chiefly was in 13 of the 29 crystals with Gd and a gap over 4 eV whose edges we analysed. The electrons' masses then depend strongly on where that level falls, and in one repeat a second code's was nearly three times as heavy."]}, "run_times": {"this_property": ["r²SCAN single point with band energies, 6 runs (12 atoms, 256 k-points, spin-polarised): from 27 s (bands at 110 k-points) to 1.9 min (bands at 320 k-points) on 16 vCPUs (AMD EPYC), summing to 6.2 min.", "BoltzTraP2, band interpolation and Boltzmann transport (12 atoms, 14 bands, 615 irreducible k-points): 17 s on 4 vCPUs (AMD EPYC).", "Together these used 1.7 vCPU-hours."]}}